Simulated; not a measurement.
{"material": "amorphous Ge₀.₇Al₀.₃O₁.₈₅ on 4H-SiC", "family": "amorphous insulators on GaN and silicon carbide", "design": {"channel": "4H-SiC", "host": "Ge", "guest": "Al", "share": 0.3, "nitrogen": 0}, "what": "band alignment of amorphous Ge₀.₇Al₀.₃O₁.₈₅ on 4H-SiC(0001)", "method": "The line-up is the mean of 10 stacks in r²SCAN, and the insulator's edges are the median of 6 vibrating cells in dielectric-dependent PBE0. All were quenched with the learned potential PET-MAD. The channel's edges are HSE06's, with spin–orbit coupling. The code is our DFT code, but for the channel's lattice and spin–orbit shift and the permittivity, which are VASP's. The interfaces are abrupt, with no interlayer. A stack has a gap if r²SCAN gives it over 0.3 eV at its one k-point. The others are averaged in, and the barriers are unsound if they are the majority. The optical permittivity is from r²SCAN in VASP.", "check_against_measurements": {"summary": "Barriers for holes were compared with 18 photoemission values from three groups, mostly of simple oxides on GaN. A change of insulator within one group's values was 0.63 eV off, against 1.03 eV for predicting no change, but among the metal oxides alone it was hardly better than predicting no change. Barriers for electrons failed the same check (1.6 eV off, no better than no change), and oxynitrides, the interface's own dipole and the other properties are unchecked.", "properties": {"barrier for holes": {"bar": "missed, with an error in a change of 0.63 eV, where 0.5 was allowed and predicting no change gives 1.03", "least_change_taken_as_resolved": "0.65 eV"}}, "failed": {"barrier for electrons": "an error in a change of 1.63 eV, against a bar of 0.50 and 1.60 for predicting no change"}}, "known_limit": "Against 12 measured cases on GaN and SiC, ten of this method's conduction edges were within about 0.8 eV, as often high as low. MgO's was about 3 eV too low, and that of an oxide of Al and Ti 1.5 eV too high. So a change in the barrier for electrons between insulators was no better than predicting none.", "caveats": ["By our own rule, a cell is partly crystallised if its cations' strongest Bragg peak is over half a perfect crystal's. Glassy ones have 0.15 to 0.4 of it, and some lie between.", "The hybrid's gaps of these glasses can miss those of real films by about 2 eV either way. Silica's is 9.9 eV against a measured 8.9 (Afanas'ev and Stesmans, 2000), and MgO's barriers on GaN are 2.3 eV for holes and 0.1 for electrons, against a measured 1.2 and 2.8 (Supardan and colleagues, 2019)."], "percent_of_stacks_with_a_gap": 70.0, "channel_gap_ev": 3.137, "values": {"electron_barrier_ev": -0.005, "hole_barrier_ev": 3.627, "insulator_gap_ev": 6.759, "density_g_cm3": 3.327, "optical_permittivity": 2.524}, "standard_errors_of_sampling": {"electron_barrier_ev": 0.245, "hole_barrier_ev": 0.258, "insulator_gap_ev": 0.194, "density_g_cm3": 0.076, "optical_permittivity": 0.045}, "partly_crystallised_but_counted_with_the_rest": {"stacks": "0 of 10", "cells_of_the_glass": "0 of 6"}, "definitions": "The barrier for holes is the channel's valence edge less the insulator's, and that for electrons is the insulator's conduction edge less the channel's. By our own rule, the glass's valence edge passes over one filled level for every 20 anions, which in oxides usually puts it 0.2 to 0.7 eV under the highest, and with nitrogen can put it further. Its conduction edge passes over up to as many empty levels that are spread over fewer than ten atoms.", "run_times": ["r²SCAN and HSE06 on the channel's crystal in our DFT code (8 atoms): 8 s on 16 vCPUs (Intel Xeon).", "melt, quench and vibrations of the glass with PET-MAD, 6 runs (114 atoms): 1,152 to 2,386 s each on 4 vCPUs (AMD EPYC, Intel Xeon).", "r²SCAN relaxation of the glass in our DFT code, 6 runs (114 atoms): 178 to 1,010 s each on 16 vCPUs (Intel Xeon).", "levels of the glass in our DFT code, once with HSE06 and twice with dielectric-dependent PBE0, 6 runs (114 atoms): 486 to 1,150 s each on 16 vCPUs (AMD EPYC, Intel Xeon).", "melt and quench of the insulator on the channel with PET-MAD, 10 runs (294 atoms): 722 to 1,691 s each on 16 vCPUs (AMD EPYC, Intel Xeon).", "r²SCAN relaxation of the stack in our DFT code, 10 runs (390 atoms): 276 to 544 s each on 16 vCPUs (Intel Xeon)."]}